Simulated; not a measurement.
{"formula": "C12H13N3", "space_group": "P-1", "property": "Bader charges", "method": {"name": "r²SCAN+rVV10, with Bader's analysis of the density", "program": "our DFT code", "known_error": "In our tests on over 100 crystals, our DFT code's and VASP's mean charges of an element differed by 0.01 e in the median, and by about 0.3 e at most, in perchlorates, where our DFT code's match a calculation with all the electrons."}, "notes": ["Sites are numbered by element in the order of the structure's list, and are given only where an element's atoms differ by 0.05 e or more.", "A Bader charge is not an oxidation state: in a salt it's usually smaller, and in an alloy it also counts how the atoms share the space.", "Our own script averages the atoms' charges, and gives any maximum of the density on a bond between two like atoms of a non-metal or metalloid to those atoms.", "The remaining notes are on the crystal's structure and ground state.", "In a crystal of molecules, the gap in r²SCAN+rVV10 was typically 35 to 45% narrower than by G₀W₀ in our tests."], "values": {"mean_charges_e": {"C": 0.27, "H": 0.06, "N": -1.32}, "charges_of_unlike_sites_e": {"C1": -0.02, "C2": 0.32, "C3": 0.43, "C4": 0.02, "C5": 0.89, "C6": 0.02, "C7": 0.44, "C8": 0.22, "C9": 0.02, "C10": -0.02, "C11": 0.89, "C12": -0.02, "H1": 0.08, "H2": 0.04, "H3": 0.09, "H4": 0.05, "H5": 0.07, "H6": 0.09, "H7": 0.05, "H8": 0.04, "H9": 0.09, "H10": 0.02, "H11": 0.05, "H12": 0.07, "H13": 0.03}, "mean_basin_volumes_Å3": {"C": 9.4, "H": 6.0, "N": 18.4}}, "structure": {"cell": {"a": 6.811, "b": 7.425, "c": 10.209, "alpha": 98.21, "beta": 92.22, "gamma": 103.1}, "sites": [["C", "2i", 0.1192, 0.01, 0.3291], ["C", "2i", 0.1541, 0.2139, 0.1122], ["C", "2i", 0.1786, 0.2183, 0.3547], ["C", "2i", 0.2089, 0.3135, 0.4818], ["C", "2i", 0.2347, 0.5148, 0.7475], ["C", "2i", 0.2612, 0.5106, 0.5079], ["C", "2i", 0.2699, 0.5062, 0.2703], ["C", "2i", 0.2781, 0.6102, 0.6393], ["C", "2i", 0.2993, 0.6029, 0.3971], ["C", "2i", 0.3091, 0.6067, 0.1544], ["C", "2i", 0.3297, 0.8062, 0.6627], ["C", "2i", 0.3324, 0.149, 0.0526], ["H", "2i", 0.0367, 0.0417, 0.7133], ["H", "2i", 0.0266, 0.096, 0.1148], ["H", "2i", 0.1038, 0.3072, 0.0524], ["H", "2i", 0.1318, 0.9582, 0.4228], ["H", "2i", 0.1668, 0.6201, 0.1078], ["H", "2i", 0.1937, 0.2332, 0.5629], ["H", "2i", 0.2175, 0.9517, 0.2621], ["H", "2i", 0.2968, 0.0995, 0.9465], ["H", "2i", 0.3566, 0.7533, 0.4096], ["H", "2i", 0.3704, 0.037, 0.0994], ["H", "2i", 0.3845, 0.5343, 0.0791], ["H", "2i", 0.4054, 0.7451, 0.1891], ["H", "2i", 0.4666, 0.2641, 0.0635], ["N", "2i", 0.1977, 0.432, 0.8357], ["N", "2i", 0.2014, 0.3151, 0.2493], ["N", "2i", 0.3722, 0.9693, 0.6792]], "relaxed_in": "r²SCAN+rVV10", "starting_structure": "a measured one from the Crystallography Open Database"}, "ground_state": {"method": "r²SCAN+rVV10", "program": "our DFT code", "energy_above_hull_meV_per_atom": 190, "magnetic_order": "none"}, "run_times": {"this_property": ["Our DFT code, r²SCAN+rVV10 single point with Bader charges (56 atoms, 80 k-points): 25 s on 16 vCPUs (AMD EPYC)."]}}